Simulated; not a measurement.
{"formula": "GdVO4", "space_group": "I4_1/amd", "property": "effective masses", "method": {"name": "r²SCAN without spin–orbit coupling or phonons, as the bare bands' conductivity masses, averaged over each edge's carriers at 300 K", "program": "The DFT code and BoltzTraP2 26.3.1"}, "notes": ["A carrier's mass is the harmonic mean over directions.", "The distance to the next band is the least at one k-point, among the states within 0.1 eV of the edge.", "Spin–orbit coupling on its heavy atoms can change the masses markedly.", "The moments are held in their order, which a real crystal may have lost at 300 K. Another order, even of nearly the same energy, can halve or double a heavy mass.", "The remaining notes are on the crystal's structure and ground state.", "In a wide-gap oxide of Ti, V, Nb, Ta, Mo or W, the gap in r²SCAN is typically 0 to 15% below the measured edge of absorption, by our tests.", "r²SCAN can choose the wrong magnetic order, or give one to a crystal that really has none."], "caution": "Some of these results are doubtful; see the notes after them.", "values": {"electron_mass_mₑ": 1.3, "electron_masses_by_direction_mₑ": {"in the ab plane": 1.4, "along c": 1.1}, "electron_density_of_states_mass_mₑ": 1.2, "effective_density_of_conduction_states_at_300_K_per_cm3": 3.4e+19, "conduction_bottom_at": "Γ", "distance_to_the_next_conduction_band_of_its_spin_eV": 0.63, "hole_mass_mₑ": 4.7, "hole_masses_by_direction_mₑ": {"in the ab plane": 3.9, "along c": 7.9}, "hole_density_of_states_mass_mₑ": 7.5, "effective_density_of_valence_states_at_300_K_per_cm3": 5.1e+20, "valence_top_at": "Γ", "distance_to_the_next_valence_band_of_its_spin_eV": 0.01}, "structure": {"origin_choice": 2, "cell": {"a": 7.215, "c": 6.34}, "sites": [["Gd", "4a", 0, 0.75, 0.125], ["V", "4b", 0, 0.25, 0.375], ["O", "16h", 0, 0.0677, 0.2032]], "relaxed_in": "r²SCAN", "starting_structure": "a measured one from the Crystallography Open Database"}, "ground_state": {"method": "r²SCAN", "program": "dft", "energy_above_hull_meV_per_atom": 0, "magnetic_order": "antiferromagnetic"}, "notes_on_the_results": {"on_the_method": {"known_error": "We have no test on magnets or on bands as narrow as its holes', whose masses depend strongly on the functional, and whose real carriers often hop as small polarons."}}, "run_times": {"this_property": ["r²SCAN single point with band energies, 5 runs (12 atoms, 6×6×6 k-mesh, spin-polarised): from 11 s (bands at 40 k-points) to 70 s (bands at 256 k-points) on 16 vCPUs, summing to 3.5 min.", "r²SCAN single point with band energies (12 atoms, 6×6×6 k-mesh, bands at 1 k-point, spin-polarised): 26 s on 4 vCPUs (AMD EPYC).", "BoltzTraP2, band interpolation and Boltzmann transport (12 atoms, 14 bands, 491 irreducible k-points): 12 s on 4 vCPUs (AMD EPYC).", "Together these used 59 vCPU-minutes."]}}